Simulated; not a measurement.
{"formula": "NbVIr2", "space_group": "P4/mmm", "property": "Bader charges", "method": {"name": "r²SCAN, with Bader's analysis of the density", "program": "our DFT code", "known_error": "In our tests on over 100 crystals, our DFT code's and VASP's mean charges of an element differed by 0.01 e in the median, and by about 0.3 e at most, in perchlorates, where our DFT code's match a calculation with all the electrons."}, "notes": ["A Bader charge is not an oxidation state: in a salt it's usually smaller, and in an alloy it also counts how the atoms share the space.", "Our own script averages the atoms' charges, and gives any maximum of the density on a bond between two like atoms of a non-metal or metalloid to those atoms.", "Electrons between the atoms, as in an electride, count as an atom's unless the density has a maximum there.", "The values leave out spin–orbit coupling.", "The remaining notes are on the crystal's structure and ground state.", "r²SCAN can give a metal moments that are too large, or that the real one lacks, and can choose the wrong order."], "caution": "The crystal's structure or ground state is in some doubt; see the notes after the results.", "values": {"mean_charges_e": {"Nb": 1.18, "V": 1.26, "Ir": -1.22}, "mean_basin_volumes_Å3": {"Nb": 13.0, "V": 8.7, "Ir": 18.7}}, "structure": {"cell": {"a": 2.827, "c": 7.396}, "sites": [["Nb", "1a", 0, 0, 0], ["V", "1b", 0, 0, 0.5], ["Ir", "2h", 0.5, 0.5, 0.2736]], "relaxed_in": "r²SCAN", "starting_structure": "a calculated one from the Alexandria database"}, "ground_state": {"method": "r²SCAN", "program": "our DFT code", "energy_above_hull_meV_per_atom": 8, "magnetic_order": "antiferromagnetic"}, "notes_on_the_results": {"notes": ["The remaining notes are on the crystal's structure and ground state.", "In its magnetic order, a distortion shifts atoms by up to 0.04 Å, which is averaged out in the structure that is given."]}, "run_times": {"this_property": ["Our DFT code, r²SCAN single point with Bader charges (16 atoms, 864 k-points, spin-polarised): 99 s on 16 vCPUs (AMD EPYC)."]}}